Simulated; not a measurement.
{"material": "amorphous SiO₂/largely crystalline HfO₂ with an oxide layer of 50% Nd and 50% Sc", "family": "dipole layers between amorphous silica and largely crystalline hafnia", "design": {"dopant": "Sc", "codopant": "Nd", "share": 50}, "added_cations_1e14_per_cm2": {"Nd": 3.63, "Sc": 3.63}, "method": "Learned potentials made this structure. NEP89 quenched the two films, and PET-MAD relaxed them, and then, with every mass set to 25 u, melted the middle of the stack at 5000 K, held it at 3200 K for 4.5 ps, cooled it to 1400 K in 9 ps and then to 100 K, and relaxed it. r²SCAN in our DFT code at 500 eV (PAW, Γ point, dipole correction) then relaxed it for up to 12 steps, towards 0.12 eV/Å. Atoms tagged 0 stayed where the potentials put them, and those tagged 2 moved as one body. The undoped stacks' and crystalline oxides' values were calculated beforehand in our DFT code, with the same PAW files. A threshold shift is the vacuum step of a blank, which is the same stack with a layer of HfO₂, less this stack's. The learned potential is poor for open 4f shells, so it melted La in place of Nd, and only the DFT relaxation tells the two apart. There Nd is trivalent, with its 4f electrons held in the core, so their levels are left out of the gap.", "check_against_measurements": "This method missed its check: for six elements, differences between mean shifts were 0.32 V off, where 0.25 was allowed and predicting no change gives 0.44. That supports a large change's direction, and not its size. The other quantities are unchecked. No measured shift was compared for Nd. Measured with Sc alone, in other stacks: −0.05 V for a whole film of its oxide, with fixed charge taken out (Adachi et al., ECS Transactions 11(4), 157, 2007).", "limits": "There is no silicon channel, gate metal or fixed charge, and the layer was put at the interface by hand. The potentials have no explicit long-range electrostatics. PET-MAD's energies favour large dipoles more than r²SCAN's do, so it probably exaggerates differences between layers. The slab's free faces can set its gap. The melt's height is fixed by an assumed volume for each oxide, which the added thickness mostly repeats.", "note": "This is one small glass. Its step scatters from glass to glass by 0.6 to 1.2 V, depending on the layer, so only the mean of many is a prediction. A state's shares are as our DFT code divides it among the atoms, and another division would give other shares.", "caution": "Some of these results are doubtful; see the notes after them.", "zero_of_the_shifts": "The blank only adds HfO₂ to HfO₂, which should shift nothing, yet its vacuum step lies 0.26 ± 0.05 V from that of the stack with no layer, for an unknown cause. So the zero of these shifts is unsure by about that much, and those from the blank were mostly more negative than the measured ones.", "threshold_shift_of_all_cells_V": {"mean": -0.433, "standard_error": 0.063, "cells": 128, "mean_from_the_stack_with_no_layer": -0.168}, "r2SCAN": {"vacuum_step_hafnia_less_silica_eV": -1.445, "slab_gap_eV": 4.018, "highest_filled_state_shares": {"O": 0.95, "Si": 0.02, "Hf": 0.0, "Nd": 0.02, "Sc": 0.0}, "lowest_empty_state_shares": {"O": 0.31, "Si": 0.0, "Hf": 0.33, "Nd": 0.03, "Sc": 0.33}, "threshold_shift_V": -0.125, "largest_force_left_eV_per_angstrom": 0.09, "dopants": {"Nd": {"effective_coordination_number": 5.13, "oxygen_bond_angstrom": 2.395, "share_of_its_oxygens_on_Si": 0.48, "share_of_its_oxygens_on_Hf": 0.57}, "Sc": {"effective_coordination_number": 4.8, "oxygen_bond_angstrom": 2.062, "share_of_its_oxygens_on_Si": 0.29, "share_of_its_oxygens_on_Hf": 0.71}}, "Si_O_Si_bridges": 40, "oxygens_on_one_Si": 16, "O_O_bonds": 0}, "structure_from_the_learned_potentials": {"cell_angstrom": [10.5, 10.5, 29.0], "elements": "O Si Si O O Si Si O O Si O O O O O O Si Si O O O O O Si O O O O O Si O O Si Si Si O O O O O Si O Si O O Si O Si O O O O O O Si Si Si O Si O Si O O O O O Si Si Si O O O O O O O Hf O O Hf Hf O Hf O Hf O O Hf O O O Hf O O Hf O Hf O O Hf O O O O Hf O O O Hf Hf O O O Hf O Hf O Hf O O O Hf O Hf O Hf O O O Hf O O Hf O O Hf O Hf O O O Hf O O Nd Sc O Nd O Nd O O Sc O O Nd O O O O Sc O O Sc", "tags": "01110110100100100000110011110000010110001101001101000110001101001101100012212112121121211212222111121122221221122221211121122112121112212211212211111111111111111111", "positions_angstrom": [[3.617, 1.126, 7.406], [2.674, 10.212, 15.038], [7.914, 0.254, 11.914], [8.218, 0.775, 10.395], [2.63, 7.328, 5.579], [8.204, 4.874, 12.146], [1.472, 1.294, 10.924], [6.095, 4.151, 5.816], [7.815, 6.376, 12.774], [1.507, 3.139, 6.202], [9.418, 0.23, 6.033], [1.847, 8.296, 9.931], [2.141, 4.634, 5.963], [0.182, 6.115, 6.025], [6.061, 2.821, 10.176], [10.441, 2.784, 5.87], [6.279, 2.517, 6.006], [1.749, 6.162, 6.355], [7.219, 9.412, 6.885], [8.988, 1.961, 7.956], [2.026, 10.384, 11.495], [6.096, 6.983, 10.948], [2.459, 2.173, 5.305], [8.832, 9.543, 6.986], [6.913, 3.868, 12.396], [4.174, 8.802, 10.824], [9.878, 7.26, 11.167], [0.507, 2.817, 15.407], [9.32, 8.074, 6.589], [2.61, 7.685, 8.675], [4.846, 8.746, 6.346], [6.202, 2.205, 7.605], [6.778, 5.261, 6.807], [6.883, 7.651, 12.224], [9.443, 6.507, 6.961], [0.219, 1.162, 9.914], [6.542, 1.153, 12.291], [1.699, 2.822, 7.797], [9.465, 6.393, 8.592], [7.808, 2.2, 5.555], [3.034, 5.744, 14.781], [4.131, 4.931, 13.915], [3.26, 8.761, 6.122], [0.855, 5.209, 10.532], [5.09, 1.649, 5.29], [9.194, 1.832, 6.331], [2.704, 1.907, 9.993], [2.581, 8.864, 11.273], [9.324, 9.931, 8.484], [8.693, 4.982, 10.628], [3.969, 6.852, 8.988], [2.619, 8.9, 7.6], [6.53, 4.688, 8.306], [1.148, 9.736, 14.859], [5.983, 2.648, 11.77], [3.077, 2.262, 8.433], [6.088, 8.315, 7.252], [6.265, 6.781, 6.762], [9.954, 6.004, 10.154], [1.112, 2.306, 12.174], [3.602, 1.123, 5.775], [4.514, 2.61, 12.409], [8.343, 5.433, 6.462], [1.749, 6.509, 7.963], [1.637, 5.569, 13.916], [2.213, 7.895, 12.462], [5.746, 3.326, 8.683], [9.306, 0.885, 9.186], [5.026, 7.703, 9.974], [5.972, 8.356, 8.885], [3.092, 10.142, 5.272], [4.138, 3.494, 8.533], [5.734, 7.942, 13.271], [0.21, 7.934, 21.704], [0.258, 9.685, 23.659], [1.654, 7.888, 18.088], [1.624, 9.683, 22.184], [6.159, 2.684, 19.984], [2.948, 1.33, 15.06], [6.873, 2.676, 22.203], [0.14, 7.809, 19.541], [5.462, 0.931, 21.714], [9.895, 2.451, 13.799], [9.506, 6.152, 19.468], [9.465, 4.427, 23.295], [1.286, 2.702, 20.095], [8.317, 9.681, 23.724], [0.009, 4.417, 19.604], [1.064, 0.477, 17.739], [7.984, 4.426, 21.916], [9.589, 2.717, 18.707], [6.873, 6.177, 22.202], [3.06, 9.681, 23.718], [8.319, 6.18, 23.724], [1.624, 2.682, 22.181], [4.326, 6.723, 18.654], [5.638, 7.86, 19.585], [3.636, 1.184, 18.52], [0.877, 4.519, 17.807], [6.876, 9.678, 22.198], [4.282, 9.419, 19.494], [6.686, 9.741, 20.1], [5.503, 2.676, 23.675], [5.458, 4.426, 21.716], [1.623, 6.183, 22.184], [2.739, 7.933, 21.9], [8.419, 2.584, 15.25], [7.988, 7.928, 21.911], [9.463, 7.929, 23.294], [5.465, 4.488, 19.321], [6.523, 6.105, 20.1], [5.459, 7.922, 21.716], [8.318, 2.676, 23.728], [9.465, 0.93, 23.293], [5.504, 6.175, 23.675], [5.081, 8.457, 14.995], [0.208, 4.432, 21.703], [0.229, 1.053, 19.531], [9.499, 8.313, 17.875], [8.749, 0.085, 16.7], [0.26, 2.682, 23.66], [5.321, 0.867, 19.552], [9.399, 7.978, 15.31], [4.206, 4.43, 23.296], [5.503, 9.679, 23.665], [2.596, 5.893, 18.168], [6.551, 0.728, 17.963], [2.742, 0.931, 21.898], [1.459, 9.744, 20.037], [4.206, 7.929, 23.296], [6.962, 8.111, 18.065], [6.105, 4.389, 17.513], [2.706, 9.753, 18.343], [2.738, 4.435, 21.9], [0.259, 6.18, 23.661], [7.984, 9.806, 18.444], [0.212, 0.936, 21.702], [4.208, 0.929, 23.295], [3.764, 9.802, 13.895], [3.529, 4.218, 18.833], [7.99, 0.929, 21.908], [8.226, 7.072, 16.646], [3.061, 2.682, 23.711], [3.061, 6.184, 23.716], [6.221, 4.576, 15.269], [9.639, 3.508, 16.718], [8.651, 5.195, 16.383], [2.601, 2.711, 16.972], [5.569, 2.372, 15.323], [0.18, 7.423, 13.254], [6.477, 7.076, 15.702], [2.951, 5.05, 16.285], [10.33, 9.467, 16.345], [6.086, 10.271, 15.028], [3.473, 7.249, 15.139], [2.408, 4.377, 11.989], [3.378, 9.593, 16.414], [7.658, 9.116, 11.993], [9.388, 4.238, 13.079], [1.492, 6.104, 19.993], [7.056, 1.161, 16.018], [9.062, 0.783, 12.935], [9.422, 10.021, 19.753], [4.767, 1.157, 13.975]]}, "structure_after_r2SCAN": {"cell_angstrom": [10.5, 10.5, 29.0], "elements": "O Si Si O O Si Si O O Si O O O O O O Si Si O O O O O Si O O O O O Si O O Si Si Si O O O O O Si O Si O O Si O Si O O O O O O Si Si Si O Si O Si O O O O O Si Si Si O O O O O O O Hf O O Hf Hf O Hf O Hf O O Hf O O O Hf O O Hf O Hf O O Hf O O O O Hf O O O Hf Hf O O O Hf O Hf O Hf O O O Hf O Hf O Hf O O O Hf O O Hf O O Hf O Hf O O O Hf O O Nd Sc O Nd O Nd O O Sc O O Nd O O O O Sc O O Sc", "tags": "01110110100100100000110011110000010110001101001101000110001101001101100012212112121121211212222111121122221221122221211121122112121112212211212211111111111111111111", "positions_angstrom": [[3.617, 1.126, 7.406], [2.479, 10.119, 14.793], [7.82, 0.203, 11.837], [8.145, 0.766, 10.343], [2.63, 7.328, 5.579], [8.123, 4.858, 12.075], [1.439, 1.266, 10.888], [6.095, 4.151, 5.816], [7.703, 6.326, 12.742], [1.507, 3.139, 6.202], [9.418, 0.23, 6.033], [1.824, 8.284, 9.916], [2.141, 4.634, 5.963], [0.182, 6.115, 6.025], [6.091, 2.801, 10.147], [10.441, 2.784, 5.87], [6.279, 2.517, 6.006], [1.749, 6.162, 6.355], [7.219, 9.412, 6.885], [8.988, 1.961, 7.956], [2.007, 10.374, 11.458], [6.055, 6.905, 10.886], [2.459, 2.173, 5.305], [8.832, 9.543, 6.986], [6.834, 3.84, 12.376], [4.151, 8.796, 10.803], [9.79, 7.185, 11.165], [0.316, 2.679, 15.254], [9.32, 8.074, 6.589], [2.61, 7.685, 8.675], [4.846, 8.746, 6.346], [6.202, 2.205, 7.605], [6.778, 5.261, 6.807], [6.807, 7.61, 12.162], [9.443, 6.507, 6.961], [0.175, 1.151, 9.91], [6.462, 1.119, 12.23], [1.699, 2.822, 7.797], [9.465, 6.393, 8.592], [7.808, 2.2, 5.555], [2.942, 5.635, 14.57], [4.084, 4.93, 13.678], [3.26, 8.761, 6.122], [0.786, 5.145, 10.472], [5.09, 1.649, 5.29], [9.194, 1.832, 6.331], [2.671, 1.915, 9.984], [2.554, 8.842, 11.265], [9.324, 9.931, 8.484], [8.598, 4.948, 10.555], [3.969, 6.852, 8.988], [2.619, 8.9, 7.6], [6.53, 4.688, 8.306], [0.964, 9.612, 14.59], [5.922, 2.617, 11.722], [3.077, 2.262, 8.433], [6.088, 8.315, 7.252], [6.265, 6.781, 6.762], [9.9, 5.95, 10.134], [1.063, 2.29, 12.126], [3.602, 1.123, 5.775], [4.412, 2.578, 12.246], [8.343, 5.433, 6.462], [1.749, 6.509, 7.963], [1.554, 5.436, 13.697], [2.15, 7.845, 12.412], [5.746, 3.326, 8.683], [9.27, 0.88, 9.174], [5.011, 7.703, 9.956], [5.972, 8.356, 8.885], [3.092, 10.142, 5.272], [4.138, 3.494, 8.533], [5.596, 7.928, 13.126], [-0.104, 7.872, 21.375], [-0.056, 9.623, 23.33], [1.408, 7.803, 17.778], [1.31, 9.621, 21.855], [5.877, 2.622, 19.678], [2.738, 1.235, 14.865], [6.559, 2.614, 21.873], [-0.103, 7.738, 19.201], [5.148, 0.869, 21.385], [9.788, 2.409, 13.611], [9.233, 6.095, 19.03], [9.151, 4.365, 22.965], [1.003, 2.637, 19.76], [8.003, 9.619, 23.395], [-0.264, 4.367, 19.284], [0.798, 0.43, 17.427], [7.67, 4.364, 21.586], [9.298, 2.678, 18.41], [6.559, 6.115, 21.873], [2.746, 9.619, 23.389], [8.005, 6.119, 23.395], [1.31, 2.62, 21.852], [4.086, 6.619, 18.337], [5.375, 7.79, 19.258], [3.352, 1.107, 18.215], [0.627, 4.443, 17.486], [6.562, 9.616, 21.869], [4.005, 9.339, 19.177], [6.395, 9.679, 19.778], [5.189, 2.615, 23.346], [5.143, 4.364, 21.387], [1.309, 6.121, 21.855], [2.425, 7.872, 21.571], [8.208, 2.593, 14.983], [7.673, 7.866, 21.582], [9.149, 7.867, 22.965], [5.207, 4.436, 18.99], [6.264, 6.05, 19.783], [5.145, 7.86, 21.386], [8.004, 2.614, 23.398], [9.151, 0.868, 22.964], [5.19, 6.113, 23.346], [4.89, 8.384, 14.839], [-0.107, 4.37, 21.373], [-0.074, 1.0, 19.208], [9.258, 8.33, 17.581], [8.513, 0.095, 16.432], [-0.054, 2.62, 23.33], [5.038, 0.81, 19.237], [9.199, 7.92, 15.044], [3.892, 4.368, 22.967], [5.188, 9.617, 23.336], [2.359, 5.799, 17.833], [6.286, 0.699, 17.676], [2.427, 0.869, 21.569], [1.146, 9.667, 19.71], [3.892, 7.868, 22.967], [6.707, 8.066, 17.752], [5.932, 4.298, 17.234], [2.434, 9.69, 18.053], [2.423, 4.373, 21.571], [-0.055, 6.119, 23.331], [7.703, 9.774, 18.139], [-0.102, 0.874, 21.373], [3.893, 0.867, 22.966], [3.592, 9.715, 13.675], [3.264, 4.133, 18.529], [7.676, 0.867, 21.578], [8.027, 7.011, 16.381], [2.746, 2.62, 23.382], [2.746, 6.122, 23.386], [6.15, 4.506, 14.991], [9.392, 3.466, 16.455], [8.432, 5.153, 16.041], [2.291, 2.62, 16.753], [5.374, 2.349, 15.051], [0.153, 7.279, 13.193], [6.274, 6.959, 15.469], [2.777, 4.86, 16.013], [10.072, 9.472, 16.039], [5.854, 10.212, 14.873], [3.287, 7.136, 15.029], [2.374, 4.28, 11.841], [3.169, 9.486, 16.164], [7.552, 9.079, 11.899], [9.329, 4.235, 12.973], [1.205, 6.024, 19.664], [6.836, 1.161, 15.763], [8.98, 0.701, 12.857], [9.097, 10.027, 19.471], [4.564, 1.092, 13.787]]}, "notes_on_the_results": {"known_limit": "Where our DFT code holds a lanthanide's 4f shell in the core, it uses pslibrary's PAW files with an added f projector. That projector was set by agreement with VASP, so a repeat in VASP isn't wholly independent. "}, "run_times": ["melt and quench of 2 cells with the learned potential PET-MAD, 64 runs (164 atoms): 2,202 to 6,378 s each on 4 vCPUs (AMD EPYC, Intel Xeon).", "r²SCAN relaxation in our DFT code, 128 runs (164 atoms): 132 to 704 s each on 16 vCPUs (AMD EPYC, Intel Xeon).", "HSE06 single point in our DFT code, 4 runs (164 atoms): 435 to 778 s each on 16 vCPUs (AMD EPYC)."]}